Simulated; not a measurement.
{"formula": "PdSe2", "space_group": "Pbca", "property": "Raman spectrum", "method": {"name": "harmonic modes at Γ, from force constants by displacements in r²SCAN+rVV10", "program": "The DFT code, with our own scripts for the modes and their symmetries", "known_error": "In our tests on 8 metals, half of 23 measured Raman lines were met within 2.1%, but three were 13 to 15% off."}, "notes": ["The lines' areas aren't calculated.", "The k-points can move a metal's low modes far: in our tests a denser mesh raised one by half in one metal, and made a large imaginary one real in another.", "The remaining notes are on the crystal's structure and ground state.", "A real form can lie above another if it is made at high pressure or temperature. DFT can also misrank two forms, as r²SCAN puts rutile above anatase, and hcp Co above bcc."], "caution": "Some of these results are doubtful; see the notes after them.", "structure": {"cell": {"a": 5.772, "b": 5.898, "c": 7.707}, "sites": [["Pd", "4a", 0, 0, 0], ["Se", "8c", 0.1116, 0.1186, 0.4063]], "relaxed_in": "r²SCAN+rVV10", "starting_structure": "a measured one from the Crystallography Open Database"}, "values": {"lines_allowed_by_symmetry": 12, "strongest_line_cm-1": null, "strongest_line_percent_of_area": null, "strongest_line_efficiency_1e-9_per_cm_per_sr": null, "total_efficiency_1e-9_per_cm_per_sr": null, "lines": [{"frequency_cm-1": 142, "symmetry": "Ag", "kinetic_energy_and_motion": "Se 100%"}, {"frequency_cm-1": 201, "symmetry": "B3g", "kinetic_energy_and_motion": "Se 100%; stretches Pd–Se"}, {"frequency_cm-1": 202, "symmetry": "Ag", "kinetic_energy_and_motion": "Se 100%; stretches Pd–Se"}, {"frequency_cm-1": 220, "symmetry": "B2g", "kinetic_energy_and_motion": "Se 100%; stretches Pd–Se"}, {"frequency_cm-1": 222, "symmetry": "B1g", "kinetic_energy_and_motion": "Se 100%; stretches Pd–Se"}, {"frequency_cm-1": 254, "symmetry": "B3g", "kinetic_energy_and_motion": "Se 100%; stretches Se–Se"}, {"frequency_cm-1": 255, "symmetry": "Ag", "kinetic_energy_and_motion": "Se 100%; stretches Se–Se"}, {"frequency_cm-1": 266, "symmetry": "B2g", "kinetic_energy_and_motion": "Se 100%; stretches Se–Se"}, {"frequency_cm-1": 267, "symmetry": "B1g", "kinetic_energy_and_motion": "Se 100%; stretches Se–Se"}], "other_lines_cm-1": [144, 145, 149], "optical_modes_by_where_symmetry_allows_them": {"Raman": "3Ag + 3B1g + 3B2g + 3B3g", "infrared": "5B1u + 5B2u + 5B3u", "neither Raman nor infrared": "6Au"}}, "ground_state": {"method": "r²SCAN+rVV10", "program": "dft", "energy_above_hull_meV_per_atom": 9, "magnetic_order": "none"}, "notes_on_the_results": {"notes": ["Of the 12 lines, 9 are described in full.", "In r²SCAN+rVV10 the crystal has no gap, so any laser would be in resonance.", "A separate calculation of its harmonic spectrum, by frozen waves, found no imaginary mode at its own wavevectors.", "The remaining notes are on the crystal's structure and ground state.", "The crystal lies 9 meV per atom above another structure of this formula, one built by analogy with a form of PtSe₂, in space group P-3m1.", "The ground state's bands, in r²SCAN+rVV10, touch or overlap only slightly, and that functional can close a real gap."]}, "run_times": {"this_property": ["r²SCAN+rVV10 finite-difference Γ-point phonons with their ground state (12 atoms, 350 k-points): 11 min on 16 vCPUs (Intel Xeon)."]}}